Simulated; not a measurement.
{"formula": "AlTi4Se8", "space_group": "F-43m", "property": "relaxed structure and formation energy", "method": {"name": "r²SCAN", "program": "dft", "known_error": "On compounds other than oxides and halides in our tests, it missed measured formation enthalpies by 0.06 eV per atom and volumes by 1.6% on average. Its competing phases and elements may have used any of our builds. Put on one zero, their energies agreed within 0.13 meV per atom in nine of ten, but about one magnetic run in fifty ended in another state."}, "notes": ["A learned potential took the relaxation's first steps, and DFT finished it. No distortion of lower symmetry was looked for, except any that an order of spins or orbitals brings, so the crystal may be unstable against one.", "The hull is built from a list of measured and predicted phases of these elements, in the same method. Most of those were relaxed by a learned potential and then loosely by DFT, which in a few left the potential's cell as it was.", "In our tests the cohesive energies of 22 transition metals missed by 0.4 eV per atom on average, and a compound carries its elements' errors in proportion.", "A label such as Se1 counts that element's sites, in the structure's order.", "The formation energy is relative to fcc Al, ω-Ti (lower in r²SCAN than its usual form) and trigonal Se.", "Our list of phases has no other structure of this formula, so none was compared.", "r²SCAN can give a metal moments that are too large, or that the real one lacks, and can choose the wrong order."], "caution": "Some of these results are doubtful; see the notes after them.", "values": {"formation_energy_eV_per_atom": -1.286, "energy_above_hull_meV_per_atom": 0, "cohesive_energy_eV_per_atom": 4.56, "band_gap_eV": 0.0, "states_at_fermi_level_per_eV_per_atom": 0.18, "unenhanced_sommerfeld_coefficient_mJ_per_K2_per_mol_of_atoms": 0.43, "density_g_per_cm3": 4.89, "volume_Å3_per_atom": 22.21, "magnetic_order": "antiferromagnetic", "kind_of_order_is_decided_in_this_method": true, "net_moment_μB_per_formula_unit": 0.0, "dimensions_of_bonding": 3, "is_polar": false, "nearest_neighbours_Å": {"Al–Se": 2.41, "Ti–Se": 2.5}, "neighbours": {"Al": "4 Se at 2.41 Å [AlSe₄ tetrahedron]", "Ti": "6 Se (3 at 2.50 and 3 at 2.72 Å) and 3 Ti at 3.28 Å [TiSe₆ octahedron, angles 80 to 97°]", "Se1": "1 Al at 2.41 Å and 3 Ti at 2.72 Å", "Se2": "3 Ti at 2.50 Å"}, "lowest_mixture_of_other_formulas": [{"formula": "Ti5Se8", "space_group": "C2/m", "share_of_atoms": 0.719, "formation_energy_eV_per_atom": -1.353, "structure_is_by_analogy": true}, {"formula": "Al2Se3", "space_group": "Cc", "share_of_atoms": 0.192, "formation_energy_eV_per_atom": -1.006, "structure_is_from": "the Materials Project"}, {"formula": "Ti13Se24", "space_group": "P-1", "share_of_atoms": 0.089, "formation_energy_eV_per_atom": -1.317, "structure_is_by_analogy": true}], "energy_above_that_mixture_meV_per_atom": -3}, "structure": {"cell": {"a": 10.492}, "sites": [["Al", "4a", 0, 0, 0], ["Ti", "16e", 0.3895, 0.3895, 0.3895], ["Se", "16e", 0.1326, 0.1326, 0.1326], ["Se", "16e", 0.6266, 0.6266, 0.6266]], "relaxed_in": "r²SCAN", "before_relaxation": {"source": "a calculated one, made by putting other elements into a structure from the Materials Project or the Crystallography Open Database and relaxing it with the learned potential PET-OMat", "space_group": "F-43m", "cell": {"a": 10.52}, "sites": [["Al", "4a", 0, 0, 0], ["Ti", "16e", 0.391, 0.391, 0.391], ["Se", "16e", 0.1334, 0.1334, 0.1334], ["Se", "16e", 0.6282, 0.6282, 0.6282]]}}, "notes_on_the_results": {"notes": ["The states at the Fermi level are averaged over about 0.1 eV. Its bands overlap so little that this average may be what gives it most of them, so they and the Sommerfeld coefficient are only rough.", "Through its 4 Se, Al shares corners with 12 Ti. Through its 6 Se, Ti shares edges with 6 Ti, and corners with 3 Al.", "It has no gap, as the valence and conduction bands overlap, by at least 0.08 eV.", "Its bands, in r²SCAN, touch or overlap only slightly, and that functional can close a real gap."]}, "run_times": {"relaxation_and_ground_state": ["The learned potential PET-MAD, first guess at the structure, which DFT may not use (13 atoms): 10 s on 4 vCPUs (AMD EPYC).", "r²SCAN single point, 4 runs (13 atoms): from 11 s (3×3×3 k-mesh, spin-polarised) to 32 s (7×7×7 k-mesh, spin-polarised) on 4 vCPUs (AMD EPYC), summing to 77 s.", "r²SCAN single point, 7 runs (spin-polarised): from 14 s (13 atoms, 432 k-points) to 46 s (26 atoms, 216 k-points) on 16 vCPUs (AMD EPYC), summing to 2.8 min.", "r²SCAN relaxation, 2 runs (13 atoms, 5×5×5 k-mesh, spin-polarised): 14 s (6 steps) and 21 s (2 steps) on 16 vCPUs (AMD EPYC).", "r²SCAN single point (26 atoms, 108 k-points, spin-polarised, light settings): 24 s on 16 vCPUs (AMD EPYC).", "r²SCAN single point with band energies, 2 runs (26 atoms, 216 k-points, spin-polarised): 56 s (bands at 12 k-points) and 1.8 min (bands at 66 k-points) on 16 vCPUs (AMD EPYC).", "Together these used 1.8 vCPU-hours."]}}